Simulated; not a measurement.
{"formula": "SrMgI4", "space_group": "P2/m", "property": "spin–orbit splittings at the band edges", "method": {"name": "r²SCAN with spin–orbit coupling", "program": "dft", "known_error": "In our tests on 11 semiconductors with no atom heavier than tellurium, r²SCAN's split-off energies were typically 5% under the measured ones (in Carrier and Wei, arXiv:cond-mat/0403409), while its gaps are usually too narrow, and its spin splittings have had only one test against measurement (Sakano et al., arXiv:1205.3005)."}, "notes": ["The bands, and so the gap, were made self-consistent with spin–orbit coupling, with no atom moved.", "The crystal has an inversion, which with time reversal keeps every level twofold, so no band's spins are split.", "The remaining notes are on the crystal's structure and ground state.", "The gap of a halide in r²SCAN+rVV10 is typically 25 to 35% too narrow, by our tests.", "With spin–orbit coupling a gap in r²SCAN+rVV10 is usually too narrow, so it needn't be nearer the real one than the gap without."], "structure": {"cell": {"a": 6.925, "b": 4.386, "c": 7.836, "beta": 88.97}, "sites": [["Sr", "1a", 0, 0, 0], ["Mg", "1f", 0, 0.5, 0.5], ["I", "2m", 0.2406, 0, 0.6407], ["I", "2n", 0.2608, 0.5, 0.1951]], "relaxed_in": "r²SCAN+rVV10", "starting_structure": "a calculated one, made by putting other elements into a structure from the Materials Project or the Crystallography Open Database and relaxing it with the learned potential PET-OMat"}, "values": {"r²SCAN_gap_without_the_coupling_eV": 3.62, "r²SCAN_gap_with_the_coupling_eV": 3.35, "valence_top_at": "Γ", "conduction_bottom_at": "Γ", "valence_spin_splitting_meV": 0, "valence_spin_splitting_coefficient_α_eV_Å": 0, "conduction_spin_splitting_meV": 0, "conduction_spin_splitting_coefficient_α_eV_Å": 0}, "ground_state": {"method": "r²SCAN+rVV10", "program": "dft", "energy_above_hull_meV_per_atom": 40, "magnetic_order": "none"}, "notes_on_the_results": {"notes": ["Without the coupling, the valence edge at Γ has three levels within 278 meV. With it, the second pair of levels there lies 172 meV lower than the first, and the third 755 meV lower. The closest fit to one threefold level has a split-off energy of 640 meV. That doesn't count as a value, since without the coupling another level lies 512 meV lower, and the coupling here may be strong enough to mingle the two.", "Without the coupling, the conduction edge isn't a threefold level that lies clear of the other bands, so it gets no split-off energy."]}, "run_times": {"this_property": ["r²SCAN single point, 2 runs (6 atoms): 8 s (48 k-points) and 11 s (168 k-points) on 4 vCPUs (Intel Xeon).", "r²SCAN single point with band energies, 2 runs (6 atoms, 48 k-points): 7 s (bands at 11 k-points) and 16 s (bands at 94 k-points) on 4 vCPUs (Intel Xeon).", "r²SCAN+SOC single point with band energies (6 atoms, 48 k-points, with a search for the band edges over many further k-points): 7 s on 16 vCPUs (Intel Xeon).", "Together these used 4.7 vCPU-minutes."]}}